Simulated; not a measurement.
{"formula": "K2CoF4", "space_group": "C2/m", "property": "core-level binding energy in X-ray photoemission", "of": {"line": "K 2p3/2"}, "method": {"name": "r²SCAN+U (U = 2.3 eV on Co) without the valence electrons' spin–orbit coupling, with a core electron taken out of one atom in a supercell of 84 atoms, and the valence electrons relaxed (ΔSCF)", "program": "dft", "known_error": "We have set no line with a U against a measurement. Without one, r²SCAN's own energies in crystals with a gap were usually too high, by up to 1.3 eV for a 1s line and 3.8 for others."}, "notes": ["The spins were started in the crystal's antiferromagnetic order.", "Counted from the valence band's top, an energy tells as much of that top as of the atom's charge, and a spectrum that is counted from the Fermi level would lie higher.", "The energies are the calculation's own, with no measured line to set their scale. In the supercell, the DFT code's search for a lower state of the electrons was off. Satellites, vibrations and surfaces are left out.", "The remaining notes are on the crystal's structure and ground state.", "In our tests on five chlorides and bromides, the gap in r²SCAN with a U was up to 1.5 eV too narrow. We have tested no fluoride, whose gap may be several eV too narrow.", "r²SCAN+U can choose the wrong magnetic order, or give one to a crystal that really has none.", "With a U, an order of the d orbitals can distort a crystal far more than it really does."], "structure": {"cell": {"a": 5.738, "b": 5.749, "c": 7.132, "beta": 113.69}, "sites": [["K", "4i", 0.3528, 0, 0.7103], ["Co", "2a", 0, 0, 0], ["F", "4e", 0.25, 0.25, 0], ["F", "4i", 0.1527, 0, 0.3111]], "relaxed_in": "r²SCAN+U (U = 2.3 eV on Co)", "starting_structure": "a calculated one from the Materials Project"}, "values": {"binding_energy_from_the_valence_band_top_eV": 293.93, "counted_from": "the valence band's top"}, "ground_state": {"method": "r²SCAN+U", "program": "dft", "energy_above_hull_meV_per_atom": 0, "magnetic_order": "antiferromagnetic"}, "notes_on_the_results": {"notes": ["The same calculation in plain r²SCAN gives 295.08 eV.", "The hole leaves the supercell charged. The DFT code adds 0.83 eV for its periodic images, with the electrons' permittivity of 2.2 to 2.3 that it gives in PBEsol+U.", "The remaining notes are on the crystal's structure and ground state.", "The crystal's structure is within 0.1 Å of space group I4/mmm.", "The crystal's relaxation began in space group I4/mmm with 7 atoms in the primitive cell, and didn't keep that symmetry."]}, "run_times": {"this_property": ["r²SCAN+U single point (14 atoms, 24 k-points, spin-polarised): 19 s on 4 vCPUs (Intel Xeon).", "PBEsol+U DFPT permittivity and Born charges with their ground state (14 atoms, 48 k-points, further k-points of its own for the field's response, spin-polarised): 66 s on 16 vCPUs (AMD EPYC).", "pydefect, image-charge correction: 2 s on 4 vCPUs (AMD EPYC).", "r²SCAN+U ΔSCF core-level binding energy from a ground state and a core-hole run (84 atoms, 4 k-points, spin-polarised): 6.6 min on 16 vCPUs (Intel Xeon).", "r²SCAN single point (14 atoms, 24 k-points, spin-polarised): 28 s on 4 vCPUs (Intel Xeon).", "r²SCAN ΔSCF core-level binding energy from a ground state and a core-hole run (84 atoms, 4 k-points, spin-polarised): 6.7 min on 16 vCPUs (Intel Xeon).", "Together these used 3.9 vCPU-hours."]}}